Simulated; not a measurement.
{"series": "Capture at the (+1/0) level of v_C in 4H-SiC, alone and with a neighbouring defect", "what_changes": "the neighbour", "about": "These values are gathered from the members' own records, and the series may have further members that aren't given here. A pair of members is compared in the methods that have both. The methods disagree on it if two put it in opposite orders, each by more than any stated margin, and it's otherwise too close to tell if one is within that margin. Signs are counted likewise. A percentage is null where the mean size is within the margin. Agreement between methods doesn't show that they're right.", "quantities": [{"quantity": "the level above the valence band, in eV", "methods_and_checks": ["DFT, in supercells of 120 to 224 sites, with the screened hybrid HSE06, r²SCAN with 1/ε∞ of exact exchange (DD-r²SCAN), the middle-range hybrid HISS and plain r²SCAN. Each has its own band edges and its own curves, along the line between the two charges' minima. A small v is a vacancy. HSE06's levels passed their lab check, missing 55 measured ones, mostly in Si, Ge and GaN, by 0.13 eV on average (10% of the gap), while HISS's and r²SCAN's failed it. HSE06's differences within a host missed by 0.14 eV, nearly their own mean size, its only three in oxides were about 0.4 eV too shallow, and no gate oxide or silicon nitride was checked."], "members": [{"member": "v_C", "note": "It lies on the quasi-cubic site of C. Its own record has further notes.", "HSE06": 1.75, "DD-r²SCAN": 1.99, "HISS": 2.11, "r²SCAN": 1.46}, {"member": "v_C–v_C", "note": "It lies on the quasi-cubic site of C and the quasi-cubic site of C.", "DD-r²SCAN": 1.85, "HISS": 2.02, "r²SCAN": 1.31}, {"member": "v_C–v_Si", "note": "It lies on the hexagonal site of Si and the quasi-cubic site of C. Its own record has further notes.", "HSE06": 1.04, "HISS": 1.54}, {"member": "v_C–H_i", "note": "It lies on the quasi-cubic site of C.", "HSE06": 1.97, "DD-r²SCAN": 2.06, "HISS": 2.29, "r²SCAN": 1.54}, {"member": "B_C–v_C", "note": "It lies on the quasi-cubic site of C and the quasi-cubic site of C.", "HSE06": 1.95, "DD-r²SCAN": 2.04, "HISS": 2.31}, {"member": "B_Si–v_C", "note": "It lies on the hexagonal site of C and the quasi-cubic site of Si. Its own record has further notes.", "HSE06": 2.11, "DD-r²SCAN": 2.2, "HISS": 2.43, "r²SCAN": 1.69}, {"member": "O_C–v_C", "note": "It lies on the hexagonal site of C and the quasi-cubic site of C.", "HSE06": 1.69, "DD-r²SCAN": 1.85, "HISS": 2.03, "r²SCAN": 1.32}, {"member": "Mg_Si–v_C", "note": "It lies on the hexagonal site of Si and the quasi-cubic site of C.", "HSE06": 0.35, "HISS": 0.6, "r²SCAN": 0.08}, {"member": "Al_Si–v_C", "note": "It lies on the hexagonal site of C and the quasi-cubic site of Si. Its own record has further notes.", "HSE06": 1.95, "DD-r²SCAN": 2.04, "HISS": 2.29, "r²SCAN": 1.52}, {"member": "Si_C–v_C", "note": "It lies on the hexagonal site of C and the quasi-cubic site of C. Its own record has further notes.", "HSE06": 1.26, "HISS": 1.58}, {"member": "P_C–v_C", "note": "It lies on the hexagonal site of C and the quasi-cubic site of C. 0 is never the stable charge.", "HSE06": 2.29, "DD-r²SCAN": 2.36, "HISS": 2.66, "r²SCAN": 1.81}, {"member": "P_Si–v_C", "note": "It lies on the quasi-cubic site of C and the quasi-cubic site of Si. Its own record has further notes.", "HSE06": 2.07, "DD-r²SCAN": 2.15, "r²SCAN": 1.64}, {"member": "S_C–v_C", "note": "It lies on the hexagonal site of C and the hexagonal site of C.", "HSE06": 1.66, "DD-r²SCAN": 1.81, "HISS": 1.98, "r²SCAN": 1.29}, {"member": "Cl_C–v_C", "note": "It lies on the hexagonal site of C and the hexagonal site of C.", "HSE06": 2.55, "DD-r²SCAN": 2.65, "HISS": 2.94, "r²SCAN": 2.07}, {"member": "Sc_Si–v_C", "note": "It lies on the hexagonal site of C and the quasi-cubic site of Si.", "HSE06": 1.54, "DD-r²SCAN": 1.63, "HISS": 1.84, "r²SCAN": 1.14}, {"member": "Ti_Si–v_C", "note": "It lies on the hexagonal site of C and the quasi-cubic site of Si. Its own record has further notes.", "HSE06": 1.35, "HISS": 1.7, "r²SCAN": 1.01}, {"member": "V_Si–v_C", "note": "It lies on the hexagonal site of C and the hexagonal site of Si. Its own record has further notes.", "HISS": 1.86, "r²SCAN": 1.06}, {"member": "Ga_Si–v_C", "note": "It lies on the hexagonal site of Si and the quasi-cubic site of C.", "HSE06": 2.09, "DD-r²SCAN": 2.18, "HISS": 2.43}, {"member": "Ge_Si–v_C", "note": "It lies on the hexagonal site of Si and the quasi-cubic site of C. Its own record has further notes.", "HSE06": 1.72, "HISS": 2.07}, {"member": "As_Si–v_C", "note": "It lies on the hexagonal site of C and the hexagonal site of Si. Its own record has further notes.", "HSE06": 2.04, "DD-r²SCAN": 2.14, "HISS": 2.35, "r²SCAN": 1.63}]}, {"quantity": "the mean of the two charges' relaxation energies, in eV", "methods_and_checks": ["DFT, in supercells of 120 to 224 sites, with the screened hybrid HSE06, r²SCAN with 1/ε∞ of exact exchange (DD-r²SCAN), the middle-range hybrid HISS and plain r²SCAN. Each has its own band edges and its own curves, along the line between the two charges' minima. A small v is a vacancy. These missed their lab check: 20 in HSE06, mostly in GaN, were too large by 0.17 eV on average (53% of their mean), as an offset and not a factor, though changes within a host were good to 28%."], "members": [{"member": "v_C", "note": "It lies on the quasi-cubic site of C. Its own record has further notes."}, {"member": "v_C–v_C", "note": "It lies on the quasi-cubic site of C and the quasi-cubic site of C.", "HSE06": 0.49, "DD-r²SCAN": 0.52}, {"member": "v_C–v_Si", "note": "It lies on the hexagonal site of Si and the quasi-cubic site of C. Its own record has further notes."}, {"member": "v_C–H_i", "note": "It lies on the quasi-cubic site of C.", "HISS": 0.49}, {"member": "B_C–v_C", "note": "It lies on the quasi-cubic site of C and the quasi-cubic site of C.", "HSE06": 0.62, "DD-r²SCAN": 0.62, "HISS": 0.67}, {"member": "B_Si–v_C", "note": "It lies on the hexagonal site of C and the quasi-cubic site of Si. Its own record has further notes.", "DD-r²SCAN": 0.49, "HISS": 0.53}, {"member": "O_C–v_C", "note": "It lies on the hexagonal site of C and the quasi-cubic site of C.", "DD-r²SCAN": 0.53}, {"member": "Mg_Si–v_C", "note": "It lies on the hexagonal site of Si and the quasi-cubic site of C.", "HISS": 0.49}, {"member": "Al_Si–v_C", "note": "It lies on the hexagonal site of C and the quasi-cubic site of Si. Its own record has further notes."}, {"member": "Si_C–v_C", "note": "It lies on the hexagonal site of C and the quasi-cubic site of C. Its own record has further notes.", "HISS": 0.67}, {"member": "P_C–v_C", "note": "It lies on the hexagonal site of C and the quasi-cubic site of C. 0 is never the stable charge."}, {"member": "P_Si–v_C", "note": "It lies on the quasi-cubic site of C and the quasi-cubic site of Si. Its own record has further notes.", "HSE06": 0.52, "DD-r²SCAN": 0.54, "r²SCAN": 0.49}, {"member": "S_C–v_C", "note": "It lies on the hexagonal site of C and the hexagonal site of C.", "HSE06": 0.53, "HISS": 0.61}, {"member": "Cl_C–v_C", "note": "It lies on the hexagonal site of C and the hexagonal site of C."}, {"member": "Sc_Si–v_C", "note": "It lies on the hexagonal site of C and the quasi-cubic site of Si.", "DD-r²SCAN": 0.49, "HISS": 0.54, "r²SCAN": 0.44}, {"member": "Ti_Si–v_C", "note": "It lies on the hexagonal site of C and the quasi-cubic site of Si. Its own record has further notes."}, {"member": "V_Si–v_C", "note": "It lies on the hexagonal site of C and the hexagonal site of Si. Its own record has further notes.", "HSE06": 0.52}, {"member": "Ga_Si–v_C", "note": "It lies on the hexagonal site of Si and the quasi-cubic site of C.", "HSE06": 0.49, "HISS": 0.53}, {"member": "Ge_Si–v_C", "note": "It lies on the hexagonal site of Si and the quasi-cubic site of C. Its own record has further notes.", "HISS": 0.74, "r²SCAN": 0.62}, {"member": "As_Si–v_C", "note": "It lies on the hexagonal site of C and the hexagonal site of Si. Its own record has further notes.", "r²SCAN": 0.54}]}, {"quantity": "the classical barrier to capturing an electron, in eV, where the level is in the gap and the curves give one under 2.5", "methods_and_checks": ["DFT, in supercells of 120 to 224 sites, with the screened hybrid HSE06, r²SCAN with 1/ε∞ of exact exchange (DD-r²SCAN), the middle-range hybrid HISS and plain r²SCAN. Each has its own band edges and its own curves, along the line between the two charges' minima. A small v is a vacancy. These missed their lab check: half of 16 in HSE06 were 0.12 to 2.3 eV where the measured activation energy is under 0.09, so a high one doesn't show that the real capture is slow."], "members": [{"member": "v_C", "note": "It lies on the quasi-cubic site of C. Its own record has further notes. HSE06's, DD-r²SCAN's and HISS's rest on an extended curve."}, {"member": "v_C–v_C", "note": "It lies on the quasi-cubic site of C and the quasi-cubic site of C. HSE06's, DD-r²SCAN's and HISS's rest on an extended curve."}, {"member": "v_C–v_Si", "note": "It lies on the hexagonal site of Si and the quasi-cubic site of C. Its own record has further notes. HSE06's is over 2.5."}, {"member": "v_C–H_i", "note": "It lies on the quasi-cubic site of C. HSE06's and r²SCAN's rest on an extended curve."}, {"member": "B_C–v_C", "note": "It lies on the quasi-cubic site of C and the quasi-cubic site of C. HSE06's is 0.2 to 0.3, by where the extension begins. DD-r²SCAN's and r²SCAN's rest on an extended curve."}, {"member": "B_Si–v_C", "note": "It lies on the hexagonal site of C and the quasi-cubic site of Si. Its own record has further notes. HSE06's and DD-r²SCAN's rest on an extended curve."}, {"member": "O_C–v_C", "note": "It lies on the hexagonal site of C and the quasi-cubic site of C. r²SCAN's rests on an extended curve."}, {"member": "Mg_Si–v_C", "note": "It lies on the hexagonal site of Si and the quasi-cubic site of C. HSE06's is over 2.5."}, {"member": "Al_Si–v_C", "note": "It lies on the hexagonal site of C and the quasi-cubic site of Si. Its own record has further notes. HSE06's, DD-r²SCAN's, HISS's and r²SCAN's rest on an extended curve."}, {"member": "Si_C–v_C", "note": "It lies on the hexagonal site of C and the quasi-cubic site of C. Its own record has further notes."}, {"member": "P_C–v_C", "note": "It lies on the hexagonal site of C and the quasi-cubic site of C. 0 is never the stable charge. HSE06's, DD-r²SCAN's, HISS's and r²SCAN's rest on an extended curve.", "HSE06": 0.08, "r²SCAN": 0.05}, {"member": "P_Si–v_C", "note": "It lies on the quasi-cubic site of C and the quasi-cubic site of Si. Its own record has further notes. HSE06's, DD-r²SCAN's, HISS's and r²SCAN's rest on an extended curve."}, {"member": "S_C–v_C", "note": "It lies on the hexagonal site of C and the hexagonal site of C."}, {"member": "Cl_C–v_C", "note": "It lies on the hexagonal site of C and the hexagonal site of C. HSE06's, DD-r²SCAN's, HISS's and r²SCAN's rest on an extended curve.", "HSE06": 0.03, "DD-r²SCAN": 0.03, "HISS": 0.01, "r²SCAN": 0.0}, {"member": "Sc_Si–v_C", "note": "It lies on the hexagonal site of C and the quasi-cubic site of Si. HSE06's, DD-r²SCAN's, HISS's and r²SCAN's rest on an extended curve."}, {"member": "Ti_Si–v_C", "note": "It lies on the hexagonal site of C and the quasi-cubic site of Si. Its own record has further notes. HSE06's, DD-r²SCAN's, HISS's and r²SCAN's rest on an extended curve."}, {"member": "V_Si–v_C", "note": "It lies on the hexagonal site of C and the hexagonal site of Si. Its own record has further notes. HSE06's, DD-r²SCAN's, HISS's and r²SCAN's rest on an extended curve."}, {"member": "Ga_Si–v_C", "note": "It lies on the hexagonal site of Si and the quasi-cubic site of C. HSE06's, DD-r²SCAN's, HISS's and r²SCAN's rest on an extended curve."}, {"member": "Ge_Si–v_C", "note": "It lies on the hexagonal site of Si and the quasi-cubic site of C. Its own record has further notes. HSE06's, DD-r²SCAN's, HISS's and r²SCAN's rest on an extended curve."}, {"member": "As_Si–v_C", "note": "It lies on the hexagonal site of C and the hexagonal site of Si. Its own record has further notes. HSE06's and r²SCAN's rest on an extended curve.", "r²SCAN": 0.08}]}, {"quantity": "the classical barrier to capturing a hole, in eV, where the level is in the gap and the curves give one under 2.5", "methods_and_checks": ["DFT, in supercells of 120 to 224 sites, with the screened hybrid HSE06, r²SCAN with 1/ε∞ of exact exchange (DD-r²SCAN), the middle-range hybrid HISS and plain r²SCAN. Each has its own band edges and its own curves, along the line between the two charges' minima. A small v is a vacancy. These missed their lab check: half of 16 in HSE06 were 0.12 to 2.3 eV where the measured activation energy is under 0.09, so a high one doesn't show that the real capture is slow."], "members": [{"member": "v_C", "note": "It lies on the quasi-cubic site of C. Its own record has further notes. r²SCAN's rests on an extended curve."}, {"member": "v_C–v_C", "note": "It lies on the quasi-cubic site of C and the quasi-cubic site of C. DD-r²SCAN's and HISS's rest on an extended curve."}, {"member": "v_C–v_Si", "note": "It lies on the hexagonal site of Si and the quasi-cubic site of C. Its own record has further notes."}, {"member": "v_C–H_i", "note": "It lies on the quasi-cubic site of C."}, {"member": "B_C–v_C", "note": "It lies on the quasi-cubic site of C and the quasi-cubic site of C."}, {"member": "B_Si–v_C", "note": "It lies on the hexagonal site of C and the quasi-cubic site of Si. Its own record has further notes."}, {"member": "O_C–v_C", "note": "It lies on the hexagonal site of C and the quasi-cubic site of C. HSE06's, DD-r²SCAN's, HISS's and r²SCAN's rest on an extended curve."}, {"member": "Mg_Si–v_C", "note": "It lies on the hexagonal site of Si and the quasi-cubic site of C. DD-r²SCAN's and HISS's rest on an extended curve.", "HSE06": 0.0, "DD-r²SCAN": 0.02, "HISS": 0.01, "r²SCAN": 0.03}, {"member": "Al_Si–v_C", "note": "It lies on the hexagonal site of C and the quasi-cubic site of Si. Its own record has further notes."}, {"member": "Si_C–v_C", "note": "It lies on the hexagonal site of C and the quasi-cubic site of C. Its own record has further notes. HSE06's, DD-r²SCAN's and HISS's rest on an extended curve."}, {"member": "P_C–v_C", "note": "It lies on the hexagonal site of C and the quasi-cubic site of C. 0 is never the stable charge. HSE06's and r²SCAN's rest on an extended curve."}, {"member": "P_Si–v_C", "note": "It lies on the quasi-cubic site of C and the quasi-cubic site of Si. Its own record has further notes. HSE06's is over 2.5."}, {"member": "S_C–v_C", "note": "It lies on the hexagonal site of C and the hexagonal site of C."}, {"member": "Cl_C–v_C", "note": "It lies on the hexagonal site of C and the hexagonal site of C. HSE06's and HISS's rest on an extended curve."}, {"member": "Sc_Si–v_C", "note": "It lies on the hexagonal site of C and the quasi-cubic site of Si."}, {"member": "Ti_Si–v_C", "note": "It lies on the hexagonal site of C and the quasi-cubic site of Si. Its own record has further notes."}, {"member": "V_Si–v_C", "note": "It lies on the hexagonal site of C and the hexagonal site of Si. Its own record has further notes."}, {"member": "Ga_Si–v_C", "note": "It lies on the hexagonal site of Si and the quasi-cubic site of C."}, {"member": "Ge_Si–v_C", "note": "It lies on the hexagonal site of Si and the quasi-cubic site of C. Its own record has further notes. r²SCAN's rests on an extended curve."}, {"member": "As_Si–v_C", "note": "It lies on the hexagonal site of C and the hexagonal site of Si. Its own record has further notes. HSE06's is over 2.5."}]}]}